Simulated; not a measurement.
{"formula": "C2H6ClCuN7", "space_group": "P2_1/c", "property": "pair of antisites", "of": {"defect": "Cl and N on each other's sites", "charge": 0}, "method": {"name": "r²SCAN+rVV10 supercell, relaxed in a fixed cell", "program": "dft", "known_error": "It wasn't checked against measurement; in our tests larger cells changed it by up to 0.52 eV, and may change it by more where the two atoms aren't neighbours or leave their sites."}, "notes": ["Two nearby atoms of unlike elements, from among Cl and N, were exchanged in an antiferromagnetic supercell of 136 atoms that repeats every 10.8 Å, and all atoms were relaxed in the fixed cell.", "Only the neutral defect was calculated, though in a crystal with a gap a charged one may cost less.", "An element's sites are numbered in the order in which the structure lists them.", "The remaining notes are on the crystal's structure and ground state.", "r²SCAN makes azides too stable beside N₂. So an azide can seem stable though the real one would release energy by giving off N₂.", "Without a U, the gap in r²SCAN+rVV10 of a compound with moments on an open d shell can be several times too narrow.", "r²SCAN+rVV10 can choose the wrong magnetic order, or give one to a crystal that really has none."], "caution": "Some of these results are doubtful; see the notes after them.", "structure": {"cell": {"a": 5.421, "b": 11.106, "c": 12.211, "beta": 107.19}, "sites": [["Cu", "4e", 0.2469, 0.0697, 0.0067], ["C", "4e", 0.2141, 0.1317, 0.5433], ["C", "4e", 0.4261, 0.1799, 0.4994], ["N", "4e", 0.1244, 0.5613, 0.5928], ["N", "4e", 0.1712, 0.5422, 0.6946], ["N", "4e", 0.2205, 0.5253, 0.7911], ["N", "4e", 0.2504, 0.6671, 0.2114], ["N", "4e", 0.3423, 0.2127, 0.9272], ["N", "4e", 0.3265, 0.6139, 0.2962], ["N", "4e", 0.3987, 0.5583, 0.3837], ["H", "4e", 0.0379, 0.1145, 0.4741], ["H", "4e", 0.1914, 0.235, 0.8577], ["H", "4e", 0.2763, 0.0513, 0.5951], ["H", "4e", 0.4035, 0.7026, 0.9304], ["H", "4e", 0.4899, 0.1855, 0.897], ["H", "4e", 0.4791, 0.1082, 0.4491], ["Cl", "4e", 0.1254, 0.2394, 0.6367]], "relaxed_in": "r²SCAN+rVV10", "starting_structure": "a measured one from the Crystallography Open Database"}, "values": {"energy_to_exchange_two_nearby_atoms_eV": 0.69}, "ground_state": {"method": "r²SCAN+rVV10", "program": "dft", "energy_above_hull_meV_per_atom": 399, "magnetic_order": "antiferromagnetic"}, "notes_on_the_results": {"notes": ["Those differ slightly, which adds to the error of any difference between the runs, and can by itself fail a check.", "The cheapest pair is Cl–N1 (3.51 Å), whose exchange takes 0.69 eV.", "The mean distance to the atoms that were nearest to each site goes from 1.81 to 1.42 Å with N on Cl's site (1 C) and from 1.21 to 3.28 Å with Cl on N1's site (1 N). The distances that shorten by 0.4 Å or more, to under 3.6 Å, are 1 Cu–N from 2.84 to 2.12 Å, 1 C–Cu from 3.36 to 2.86 Å, 2 Cl–N from 3.67 to 3.15 Å, 1 Cu–H from 3.67 to 3.22 Å, 1 N–N from 3.67 to 2.84 Å, 1 C–Cl from 3.99 to 3.57 Å and 32 more, which may include new bonds. In all, 2 N and 1 H move by 0.6 to 1.9 Å.", "The exchanged atoms' moments: N +0.8 μB, against +0.0 on its own site. Each is counted in a sphere whose size follows the atom's shortest bond, so part of a change can come from that. It has a net moment of 2.00 μB. The crystal's gap in r²SCAN+rVV10 is 1.12 eV, and the swap leaves no level deep in it, and no free electrons or holes. Its empty levels lie down to about 0.3 eV under the conduction band.", "A learned potential (PET-OMat) finds the crystal itself ready to distort, which may be its own error, so DFT started from the undistorted crystal. Other minima weren't looked for, and one may be lower. Also relaxed: Cl–N7 (3.57 Å), 0.02 eV higher; Cl–N7 (3.48 Å), 0.08 eV higher; Cl–N1 (3.61 Å), 0.10 eV higher; Cl–N4 (3.50 Å), 0.77 eV higher; Cl–N4 (3.30 Å), 1.00 eV higher; Cl–N3 (3.65 Å), 1.17 eV higher; Cl–N3 (3.31 Å), 1.48 eV higher; Cl–N5 (3.40 Å), 2.10 eV higher; Cl–N5 (3.16 Å), 3.47 eV higher; Cl–N2 (3.69 Å), 6.79 eV higher; Cl–N6 (3.24 Å), 6.81 eV higher; Cl–N6 (3.27 Å), 6.82 eV higher; and 1 more. The relaxation kept any symmetry that the pair has, which may be all that stops its atoms from going back.", "The remaining notes are on the crystal's structure and ground state.", "Its volume ends 8% smaller than in the measured structure from which it began. The calculation leaves out thermal and zero-point expansion."]}, "run_times": {"this_property": ["The learned potential PET-OMat, relaxations of a supercell with an antisite pair (136 atoms, 14 defect positions): 7.5 min on 16 vCPUs (AMD EPYC).", "r²SCAN+rVV10 relaxation in a fixed cell, 5 runs (136 atoms, 6 k-points, spin-polarised): from 59 min (25 steps) to 73 min (32 steps) on 16 vCPUs (AMD EPYC), summing to 5.5 h.", "r²SCAN+rVV10 relaxation in a fixed cell (136 atoms, 6 k-points, spin-polarised, 29 steps): 2.1 h on 32 vCPUs (AMD EPYC).", "r²SCAN+rVV10 relaxation in a fixed cell, 10 runs (136 atoms, 6 k-points, spin-polarised): from 48 s (2 steps) to 5.6 min (32 steps) on 16 vCPUs (AMD EPYC), summing to 34 min.", "r²SCAN+rVV10 relaxation in a fixed cell, with its SCF unconverged (136 atoms, 6 k-points, spin-polarised, 11 steps): 62 min on 16 vCPUs (AMD EPYC).", "r²SCAN+rVV10 single point, 9 runs (136 atoms, spin-polarised): from 24 s (6 k-points) to 79 s (12 k-points) on 16 vCPUs (AMD EPYC), summing to 8.6 min.", "Together these used 185 vCPU-hours.", "Its runs, timed or not, include those on the perfect crystal."]}}